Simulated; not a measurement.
{"formula": "YCoC2", "space_group": "Amm2", "property": "electron–phonon coupling and superconductivity", "method": {"name": "Harmonic phonons and their coupling to the electrons by linear response in r²SCAN, without spin–orbit coupling, and then the isotropic Eliashberg equations, with an assumed μ* of 0.13, the conventional value (arXiv:cond-mat/9604124), which we take at the phonons' root mean square energy", "program": "dft", "known_error": "In our tests on 39 superconductors it gave 0.3 to 5.5 times the measured transition temperature, and typically 1.3 times, on 20 its λ was typically 1.5 times the value inferred from experiment, and a few metals that hardly superconduct, or don't, got transitions of up to 12 K."}, "notes": ["The mesh of phonons stands for a supercell 11 Å wide. The electrons' smearing of 0.4 eV, with which the phonons were calculated, can hide a weak charge-density wave. For the sums over the Fermi surface, the phonons and their coupling were interpolated onto a much denser mesh.", "A transition temperature of zero means that none was found down to 0.1 K.", "The remaining notes are on the crystal's structure and ground state.", "The crystal lies 5 meV per atom above another structure of this formula, one built by analogy with a form of SmCoC₂, in space group Cc.", "r²SCAN puts the magnetic metals Cr, Fe and Co too low in energy beside many of their compounds, so one that has been made can seem unstable, most of all where that element is among its competing phases."], "caution": "Some of these results are doubtful; see the notes after them.", "structure": {"cell": {"a": 3.582, "b": 4.473, "c": 5.958}, "sites": [["Y", "2a", 0, 0, 0], ["Co", "2b", 0.5, 0, 0.3847], ["C", "4e", 0.5, 0.1538, 0.6932]], "relaxed_in": "r²SCAN", "starting_structure": "a calculated one from the Materials Project"}, "values": {"electron_phonon_coupling_lambda": 0.26, "lambda_by_the_element_that_moves": {"Y": 0.06, "Co": 0.09, "C": 0.1}, "three_lowest_branches_share_of_lambda_percent": 22, "most_strongly_coupled_share_of_the_zone_that_gives_half_of_lambda_percent": 19, "superconducting_temperature_K": 0.0, "superconducting_temperature_at_other_mu_star_K": {"0.10": 0, "0.16": 0}, "superconducting_temperature_anisotropic_K": 0.0, "sommerfeld_coefficient_with_phonon_enhancement_mJ_per_K2_per_mol_of_formula_units": 3.9, "states_of_both_spins_at_fermi_level_per_eV_per_atom": 0.33, "plasma_energy_eV": 2.1, "root_mean_square_fermi_speed_1e6_m_per_s": 0.25, "coupling_weighted_logarithmic_mean_phonon_energy_meV": 34, "coupling_weighted_root_mean_square_phonon_energy_meV": 46, "lambda_times_mean_square_phonon_energy_meV2": 550, "phonon_energy_below_which_half_of_lambda_lies_meV": 31, "highest_phonon_energy_meV": 160}, "ground_state": {"method": "r²SCAN", "program": "dft", "energy_above_hull_meV_per_atom": 5, "magnetic_order": "none"}, "notes_on_the_results": {"notes": ["The density of states is averaged over much less than 0.1 eV, and a mean over that range differs from it.", "With an eighth of the points on the mesh for the Fermi surface, λ comes out within 1%. The full mesh's density of states is within 3% of the converged one. The phonons' own mesh wasn't refined. At q = (0, 0, 1), q = (0, 0.5, 0.5), q = (0.5, 0, 1) and q = (0.5, 0.5, 0.5) in the reciprocal axes of the cell that is given, where a distortion would double the primitive cell, the phonons are merely interpolated, so an instability there could be missed."]}, "run_times": {"this_property": ["r²SCAN single point (4 atoms, 180 k-points): 4 s on 4 vCPUs (AMD EPYC).", "r²SCAN relaxation (4 atoms, 800 k-points, 2 steps): 7 s on 4 vCPUs (AMD EPYC).", "r²SCAN relaxation (4 atoms, 4,500 k-points, 3 steps): 16 s on 16 vCPUs (AMD EPYC).", "r²SCAN DFPT electron–phonon coupling with its ground state, Boltzmann resistivity and Eliashberg equations (4 atoms, 972 k-points, 36-point q-mesh, 18,432-point fine k- and q-mesh): 8.0 min on 60 vCPUs (Intel Xeon).", "Together these used 8.1 vCPU-hours."]}}